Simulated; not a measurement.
{"material": "amorphous SiO₂/largely crystalline HfO₂ with an oxide layer of 50% Dy and 50% Gd, at 3.6×10¹⁴ cations/cm²", "family": "thinner and thicker dipole layers between amorphous silica and largely crystalline hafnia", "design": {"dopant": "Dy", "codopant": "Gd", "share": 50, "cations": 4}, "added_cations_1e14_per_cm2": {"Dy": 1.81, "Gd": 1.81}, "method": "Learned potentials made this structure. NEP89 quenched the two films, and PET-MAD relaxed them, and then, with every mass set to 25 u, melted the middle of the stack at 5000 K, held it at 3200 K for 4.5 ps, cooled it to 1400 K in 9 ps and then to 100 K, and relaxed it. r²SCAN in VASP at 420 eV (PAW, Γ point, dipole correction) then relaxed it for up to 12 steps, towards 0.12 eV/Å. Atoms tagged 0 stayed where the potentials put them, and those tagged 2 moved as one body. A threshold shift is the vacuum step of a blank, which is the same stack with a layer of HfO₂, less this stack's. The learned potential is poor for open 4f shells, so it melted Y in place of Dy, and only the DFT relaxation tells the two apart. There Dy is trivalent, with its 4f electrons held in the core, so their levels are left out of the gap. The learned potential is poor for open 4f shells, so it melted Y in place of Gd, and only the DFT relaxation tells the two apart. There Gd is trivalent, with its 4f electrons held in the core, so their levels are left out of the gap. Our DFT code has no PAW file of Eu, Gd or Yb with 4f in the core, so VASP calculated these cells. The undoped ones are our DFT code's. The blank's layer has as many cations as this one. What HSE06 adds to the blank is taken from a blank with eight. No cell was tested for whether bonds still join the silica to the hafnia.", "check_against_measurements": "At this dose the method failed its check. With La, Al and Y, mean shifts from the blank were 0.165 V off, where predicting no shift gives 0.166, though the three came out in the measured order. From the stack with no layer, which wasn't the check's zero, they were 0.05 V off. The measured values were interpolated or scaled from other doses, and the other elements and quantities are unchecked at this one. Measured with Dy alone, in other stacks: about −0.25 V from a 1 nm cap, of which an unknown share reached the interface (Van Elshocht et al., Journal of Vacuum Science and Technology B 27, 209, 2009). Measured with Gd alone, in other stacks: about −0.35 V from a cap of unknown dose, though +0.11 V without the gate's silicon overlayer (Caraveo-Frescas et al., Applied Physics Letters, 2012).", "limits": "There is no silicon channel, gate metal or fixed charge, and the layer was put at the interface by hand. The potentials have no explicit long-range electrostatics. PET-MAD's energies favour large dipoles more than r²SCAN's do, so it probably exaggerates differences between layers. The slab's free faces can set its gap. The melt's height is fixed by an assumed volume for each oxide, which the added thickness mostly repeats.", "note": "This is one small glass. Its step scatters from glass to glass by 0.6 to 1.2 V, depending on the layer, so only the mean of many is a prediction. A state's shares are of its weight inside VASP's PAW spheres, and another division would give other shares.", "caution": "Some of these results are doubtful; see the notes after them.", "zero_of_the_shifts": "The blank only adds HfO₂ to HfO₂, which should shift nothing, yet its vacuum step lies 0.21 ± 0.05 V from that of the stack with no layer, for an unknown cause. So the zero of these shifts is unsure by about that much, and those from the blank were mostly more negative than the measured ones.", "threshold_shift_of_all_cells_V": {"mean": -0.305, "standard_error": 0.072, "cells": 127, "mean_from_the_stack_with_no_layer": -0.09}, "r2SCAN": {"vacuum_step_hafnia_less_silica_eV": -1.247, "slab_gap_eV": 3.883, "highest_filled_state_shares": {"Si": 0.0, "O": 0.97, "Hf": 0.01, "Dy": 0.0, "Gd": 0.02}, "lowest_empty_state_shares": {"Si": 0.01, "O": 0.18, "Hf": 0.75, "Dy": 0.05, "Gd": 0.01}, "threshold_shift_V": 0.315, "largest_force_left_eV_per_angstrom": 0.075, "dopants": {"Dy": {"effective_coordination_number": 4.59, "oxygen_bond_angstrom": 2.25, "share_of_its_oxygens_on_Si": 0.67, "share_of_its_oxygens_on_Hf": 0.67}, "Gd": {"effective_coordination_number": 5.34, "oxygen_bond_angstrom": 2.258, "share_of_its_oxygens_on_Si": 0.6, "share_of_its_oxygens_on_Hf": 0.5}}, "Si_O_Si_bridges": 39, "oxygens_on_one_Si": 18, "O_O_bonds": 0}, "structure_from_the_learned_potentials": {"cell_angstrom": [10.5, 10.5, 28.0], "elements": "Si O Si O O Si Si O Si O O O O Si O Si O O O O Si O Si O O Si Si Si O O O O Si O O Si O O O Si O O O Si O Si O O O O O O O Si Si O O O O O O O Si Si Si O Si O O Si O O O Hf O O O Hf Hf O Hf O O O O O O O O O O Hf O O O Hf O O O Hf O O O O O Hf O O O Hf O Hf O Hf Hf O Hf O O O O O Hf Hf O Hf Hf O O O Hf O Hf Hf O O Hf O O O Hf O Hf Hf O O Dy Gd O O Dy O Gd O", "tags": "0000110001101111111110100001111010101101010011010100110011100000000011001221112122121221222111111121221122212212212212111222111122122112212221111111111111", "positions_angstrom": [[4.75, 7.036, 8.665], [2.42, 5.132, 5.92], [0.911, 1.338, 6.184], [9.968, 1.146, 5.415], [7.88, 9.05, 10.748], [7.474, 5.75, 9.348], [4.015, 5.354, 6.297], [6.361, 6.863, 8.875], [9.177, 10.267, 5.848], [10.023, 8.123, 9.477], [5.313, 9.387, 11.232], [8.077, 5.046, 8.018], [1.51, 4.725, 12.583], [2.472, 7.962, 17.513], [1.429, 0.278, 11.514], [9.099, 7.962, 10.774], [2.944, 4.514, 10.384], [8.372, 6.532, 10.438], [4.447, 0.92, 9.317], [2.07, 8.818, 9.366], [1.713, 4.773, 9.357], [4.184, 5.686, 7.906], [3.072, 4.474, 11.987], [8.884, 2.545, 8.13], [4.571, 6.675, 5.509], [6.017, 2.934, 6.272], [1.333, 4.062, 6.513], [6.74, 10.122, 10.99], [3.731, 5.796, 12.725], [4.22, 0.239, 17.638], [3.841, 3.161, 12.437], [9.097, 10.41, 7.488], [0.208, 4.154, 11.75], [2.568, 8.235, 5.528], [1.778, 2.333, 16.876], [8.727, 3.839, 7.157], [2.74, 4.63, 15.429], [6.907, 0.825, 9.893], [7.56, 3.459, 6.068], [7.789, 4.163, 11.784], [10.188, 4.301, 6.52], [6.866, 0.341, 12.491], [1.618, 2.688, 5.678], [0.97, 7.788, 8.881], [1.537, 6.3, 8.993], [0.088, 1.084, 11.352], [4.386, 8.223, 7.605], [0.261, 2.57, 11.927], [6.209, 0.022, 7.524], [9.831, 0.925, 9.952], [0.701, 8.116, 7.346], [10.209, 9.089, 5.328], [0.347, 4.412, 10.172], [5.44, 2.61, 16.206], [6.171, 10.5, 5.894], [0.667, 1.459, 7.784], [7.152, 4.426, 10.321], [3.711, 7.791, 14.692], [4.257, 7.163, 10.208], [5.818, 1.536, 5.433], [7.659, 10.104, 5.318], [1.819, 3.884, 8.035], [4.148, 8.184, 5.982], [5.887, 1.155, 8.634], [1.2, 8.951, 6.042], [4.926, 4.071, 5.88], [9.696, 1.158, 8.374], [5.078, 9.391, 5.393], [9.265, 4.694, 12.225], [8.204, 1.169, 12.967], [1.77, 10.483, 6.054], [5.759, 2.565, 7.843], [3.774, 5.673, 18.285], [4.287, 2.482, 22.257], [0.287, 9.486, 20.669], [8.059, 1.386, 14.516], [2.908, 8.594, 12.258], [5.589, 9.688, 18.484], [6.953, 7.732, 21.155], [6.036, 6.233, 16.44], [4.29, 5.981, 22.256], [3.144, 0.733, 22.679], [6.494, 9.402, 16.574], [5.586, 7.731, 22.627], [0.806, 7.188, 14.175], [0.289, 5.984, 20.669], [5.538, 9.485, 20.671], [9.626, 9.15, 14.938], [0.334, 4.232, 22.624], [8.063, 2.482, 20.866], [8.066, 5.983, 20.864], [6.968, 5.569, 14.696], [6.428, 7.783, 18.973], [9.949, 8.078, 12.084], [6.746, 4.349, 18.967], [5.637, 6.0, 18.55], [2.051, 0.126, 14.589], [1.502, 0.699, 19.098], [8.394, 4.233, 22.677], [2.829, 4.22, 17.354], [5.535, 2.484, 20.67], [3.146, 7.733, 22.678], [9.805, 0.612, 17.752], [1.754, 7.928, 18.972], [0.284, 2.481, 20.666], [9.539, 2.481, 22.254], [3.143, 4.233, 22.682], [8.714, 6.095, 15.324], [5.585, 4.232, 22.626], [9.542, 9.482, 22.257], [6.955, 0.602, 19.034], [9.538, 5.981, 22.254], [0.337, 0.734, 22.626], [2.476, 6.271, 14.45], [1.702, 4.233, 21.153], [2.816, 9.484, 20.867], [0.474, 2.344, 18.494], [5.538, 5.982, 20.669], [9.203, 3.158, 18.132], [4.546, 3.208, 17.383], [1.547, 4.02, 18.904], [8.396, 0.734, 22.681], [4.289, 9.483, 22.256], [6.952, 0.733, 21.156], [1.736, 6.858, 16.544], [0.352, 9.548, 18.561], [4.519, 7.658, 12.119], [6.806, 1.968, 16.795], [2.813, 2.484, 20.868], [2.816, 5.982, 20.867], [5.37, 7.97, 15.73], [5.586, 0.734, 22.628], [1.702, 0.732, 21.152], [2.788, 0.716, 16.231], [5.977, 3.756, 15.14], [8.064, 9.483, 20.873], [1.704, 7.733, 21.153], [4.577, 1.622, 15.217], [8.395, 7.73, 22.681], [0.336, 7.734, 22.625], [6.951, 4.233, 21.153], [6.71, 4.652, 12.88], [10.09, 7.454, 15.792], [7.469, 2.544, 18.564], [7.805, 2.548, 12.127], [9.621, 8.36, 17.519], [5.568, 2.492, 13.328], [3.216, 10.098, 10.424], [4.124, 8.092, 17.441], [1.832, 9.433, 17.028], [8.438, 10.47, 16.187], [9.56, 0.445, 12.48], [0.866, 9.28, 13.249], [6.144, 7.26, 13.94]]}, "structure_after_r2SCAN": {"cell_angstrom": [10.5, 10.5, 28.0], "elements": "Si O Si O O Si Si O Si O O O O Si O Si O O O O Si O Si O O Si Si Si O O O O Si O O Si O O O Si O O O Si O Si O O O O O O O Si Si O O O O O O O Si Si Si O Si O O Si O O O Hf O O O Hf Hf O Hf O O O O O O O O O O Hf O O O Hf O O O Hf O O O O O Hf O O O Hf O Hf O Hf Hf O Hf O O O O O Hf Hf O Hf Hf O O O Hf O Hf Hf O O Hf O O O Hf O Hf Hf O O Dy Gd O O Dy O Gd O", "tags": "0000110001101111111110100001111010101101010011010100110011100000000011001221112122121221222111111121221122212212212212111222111122122112212221111111111111", "positions_angstrom": [[4.75, 7.036, 8.665], [2.42, 5.132, 5.92], [0.911, 1.338, 6.184], [9.968, 1.146, 5.415], [7.857, 9.049, 10.741], [7.464, 5.745, 9.348], [4.015, 5.354, 6.297], [6.361, 6.863, 8.875], [9.177, 10.267, 5.848], [10.033, 8.146, 9.486], [5.285, 9.332, 11.222], [8.077, 5.046, 8.018], [1.432, 4.701, 12.609], [2.216, 7.975, 17.575], [1.347, 0.263, 11.568], [9.075, 7.967, 10.756], [2.893, 4.508, 10.415], [8.381, 6.53, 10.411], [4.445, 0.927, 9.316], [2.087, 8.802, 9.363], [1.683, 4.769, 9.362], [4.184, 5.686, 7.906], [3.001, 4.47, 12.021], [8.884, 2.545, 8.13], [4.571, 6.675, 5.509], [6.017, 2.934, 6.272], [1.333, 4.062, 6.513], [6.698, 10.099, 10.985], [3.625, 5.797, 12.774], [4.039, 0.185, 17.661], [3.775, 3.157, 12.471], [9.097, 10.41, 7.488], [0.134, 4.148, 11.749], [2.568, 8.235, 5.528], [1.545, 2.306, 16.957], [8.727, 3.839, 7.157], [2.53, 4.637, 15.546], [6.893, 0.807, 9.896], [7.56, 3.459, 6.068], [7.707, 4.172, 11.839], [10.188, 4.301, 6.52], [6.787, 0.324, 12.486], [1.618, 2.688, 5.678], [0.97, 7.788, 8.881], [1.512, 6.294, 8.99], [0.01, 1.074, 11.382], [4.386, 8.223, 7.605], [0.192, 2.566, 11.927], [6.209, 0.022, 7.524], [9.81, 0.918, 9.952], [0.701, 8.116, 7.346], [10.209, 9.089, 5.328], [0.312, 4.413, 10.175], [5.274, 2.577, 16.247], [6.171, 10.5, 5.894], [0.667, 1.459, 7.784], [7.094, 4.461, 10.365], [3.441, 7.747, 14.794], [4.249, 7.114, 10.214], [5.818, 1.536, 5.433], [7.659, 10.104, 5.318], [1.819, 3.884, 8.035], [4.148, 8.184, 5.982], [5.887, 1.155, 8.634], [1.2, 8.951, 6.042], [4.926, 4.071, 5.88], [9.696, 1.158, 8.374], [5.078, 9.391, 5.393], [9.198, 4.687, 12.232], [8.104, 1.155, 13.004], [1.77, 10.483, 6.054], [5.759, 2.565, 7.843], [3.57, 5.598, 18.336], [3.993, 2.465, 22.314], [-0.008, 9.469, 20.725], [7.917, 1.325, 14.558], [2.88, 8.581, 12.284], [5.391, 9.658, 18.55], [6.658, 7.715, 21.211], [5.801, 6.243, 16.503], [3.995, 5.964, 22.312], [2.849, 0.716, 22.735], [6.282, 9.34, 16.65], [5.292, 7.714, 22.683], [0.607, 7.107, 14.21], [-0.006, 5.967, 20.725], [5.243, 9.468, 20.727], [9.507, 9.143, 14.962], [0.04, 4.215, 22.68], [7.768, 2.465, 20.922], [7.771, 5.966, 20.92], [6.752, 5.595, 14.774], [6.186, 7.759, 19.052], [9.889, 8.067, 12.087], [6.481, 4.315, 19.028], [5.413, 5.974, 18.615], [1.982, 0.098, 14.666], [1.22, 0.689, 19.173], [8.099, 4.216, 22.733], [2.616, 4.149, 17.444], [5.24, 2.466, 20.726], [2.851, 7.716, 22.734], [9.544, 0.622, 17.828], [1.478, 7.931, 19.031], [-0.011, 2.464, 20.722], [9.244, 2.464, 22.31], [2.848, 4.216, 22.738], [8.493, 6.12, 15.374], [5.29, 4.214, 22.683], [9.247, 9.464, 22.313], [6.695, 0.59, 19.109], [9.244, 5.964, 22.31], [0.042, 0.716, 22.682], [2.278, 6.213, 14.479], [1.408, 4.216, 21.209], [2.521, 9.466, 20.923], [0.219, 2.339, 18.555], [5.243, 5.965, 20.726], [8.966, 3.181, 18.228], [4.314, 3.117, 17.403], [1.312, 3.988, 18.977], [8.101, 0.717, 22.738], [3.995, 9.466, 22.312], [6.658, 0.716, 21.212], [1.458, 6.897, 16.594], [0.099, 9.556, 18.619], [4.462, 7.621, 12.118], [6.633, 1.948, 16.858], [2.518, 2.466, 20.924], [2.522, 5.964, 20.923], [5.096, 7.96, 15.804], [5.291, 0.717, 22.684], [1.407, 0.715, 21.208], [2.62, 0.727, 16.311], [5.813, 3.757, 15.207], [7.77, 9.466, 20.929], [1.409, 7.715, 21.209], [4.455, 1.595, 15.225], [8.1, 7.713, 22.737], [0.042, 7.717, 22.681], [6.657, 4.215, 21.209], [6.636, 4.663, 12.951], [9.915, 7.444, 15.826], [7.244, 2.529, 18.638], [7.712, 2.556, 12.192], [9.377, 8.419, 17.51], [5.486, 2.487, 13.395], [3.169, 10.141, 10.46], [3.873, 8.05, 17.521], [1.61, 9.471, 17.119], [8.244, 10.387, 16.244], [9.47, 0.461, 12.507], [0.79, 9.249, 13.303], [5.908, 7.27, 14.006]]}, "notes_on_the_results": {"known_limit": "Where our DFT code holds a lanthanide's 4f shell in the core, it uses pslibrary's PAW files with an added f projector. That projector was set by agreement with VASP, so a repeat in VASP isn't wholly independent. "}, "run_times": ["melt and quench of 2 cells with the learned potential PET-MAD, 64 runs (154 atoms): 1,922 to 4,210 s each on 4 vCPUs (AMD EPYC, Intel Xeon).", "r²SCAN relaxation in VASP, 128 runs (154 atoms): 624 to 10,352 s each on 16 vCPUs (AMD EPYC, Intel Xeon).", "HSE06 single point in VASP, 4 runs (154 atoms): 999 to 1,909 s each on 16 vCPUs (AMD EPYC, Intel Xeon)."]}